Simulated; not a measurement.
{"formula": "Li3Mg2USe6", "space_group": "C2/m", "property": "Bader charges", "method": {"name": "r²SCAN, with Bader's analysis of the density", "program": "our DFT code", "known_error": "In our tests on over 100 crystals, our DFT code's and VASP's mean charges of an element differed by 0.01 e in the median, and by about 0.3 e at most, in perchlorates, where our DFT code's match a calculation with all the electrons."}, "notes": ["A Bader charge is not an oxidation state: in a salt it's usually smaller, and in an alloy it also counts how the atoms share the space.", "Our own script averages the atoms' charges, and gives any maximum of the density on a bond between two like atoms of a non-metal or metalloid to those atoms.", "The values leave out spin–orbit coupling.", "The remaining notes are on the crystal's structure and ground state.", "A partly filled 5f shell has several states in r²SCAN, and a calculation can end in one that is up to 0.1 eV per atom above the lowest, with another gap and another ranking of the magnetic orders.", "The ground state's moments on uranium are the spins alone, without the orbital moments that spin–orbit coupling brings. The real moments on uranium, and their order, may be quite different, or they may vanish.", "r²SCAN puts the filled 5f levels of uranium too high and the empty ones too low, so the real gap may be much wider than r²SCAN's.", "With spin–orbit coupling a gap in r²SCAN is usually too narrow, so it needn't be nearer the real one than the gap without.", "r²SCAN can choose the wrong magnetic order, or give one to a crystal that really has none."], "caution": "The crystal's structure or ground state is in some doubt; see the notes after the results.", "structure": {"cell": {"a": 6.763, "b": 11.713, "c": 6.827, "beta": 109.25}, "sites": [["Li", "2a", 0, 0, 0], ["Li", "4g", 0, 0.3373, 0], ["Mg", "4h", 0, 0.1672, 0.5], ["U", "2d", 0, 0.5, 0.5], ["Se", "4i", 0.2467, 0, 0.7432], ["Se", "8j", 0.2481, 0.3331, 0.7456]], "relaxed_in": "r²SCAN", "starting_structure": "a calculated one from the Alexandria database"}, "values": {"mean_charges_e": {"Li": 0.9, "Mg": 1.69, "U": 2.03, "Se": -1.35}, "mean_basin_volumes_Å3": {"Li": 4.0, "Mg": 6.1, "U": 19.1, "Se": 35.4}}, "ground_state": {"method": "r²SCAN", "program": "our DFT code", "energy_above_hull_meV_per_atom": 0, "magnetic_order": "antiferromagnetic"}, "notes_on_the_results": {"notes": ["The remaining notes are on the crystal's structure and ground state.", "The ground state's band edges weren't searched for again with spin–orbit coupling, so its gap with that may be too wide."]}, "run_times": {"this_property": ["Our DFT code, r²SCAN single point with Bader charges (24 atoms, 96 k-points, spin-polarised): 80 s on 16 vCPUs (AMD EPYC)."]}}